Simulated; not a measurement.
{"formula": "TbN", "space_group": "Fm-3m", "property": "elastic stiffness", "method": {"name": "r²SCAN, from the stresses under strains of about 1% with the atoms relaxed, at 0 K", "program": "our DFT code", "known_error": "In our tests of r²SCAN on semiconductors and insulators without moments, the bulk modulus was typically 6% from the measured one (167 crystals), and the shear modulus 4%, mostly too high (57)."}, "notes": ["The constants are the independent ones, in Voigt's notation.", "The first three moduli are a polycrystal's, as Hill's means of Reuss's and Voigt's bounds, and they give the sound speeds and the Debye temperature. The hydrostatic bulk modulus is a single crystal's, in the limit of zero pressure. The minimum conductivity is Cahill's estimate of what vibrations alone would carry in the same solid fully disordered, at high temperature, and isn't the crystal's.", "An elastically stable crystal can still have unstable vibrations.", "With 4f held in the core, any softening from those electrons' order or their response to a strain is left out. In our tests on 19 such crystals of trivalent lanthanides, eight of them elements, the bulk modulus was typically 4% from the measured one.", "The remaining notes are on the crystal's structure and ground state.", "Tb is calculated as trivalent, with its 4f electrons held in the core, so their moment and levels are left out. Its PAW file is pslibrary's, regenerated with an added f projector that was set by agreement with VASP."], "caution": "The crystal's structure or ground state is in some doubt; see the notes after the results.", "structure": {"cell": {"a": 4.926}, "sites": [["Tb", "4a", 0, 0, 0], ["N", "4b", 0.5, 0.5, 0.5]], "relaxed_in": "r²SCAN", "starting_structure": "a measured one from the Crystallography Open Database"}, "values": {"bulk_modulus_GPa": 171, "shear_modulus_GPa": 129, "young_modulus_GPa": 310, "poisson_ratio": 0.2, "elastically_stable": true, "elastic_constants_GPa": {"C11": 351, "C12": 81.3, "C44": 126}, "density_g_per_cm3": 9.61, "hydrostatic_bulk_modulus_GPa": 171, "bulk_modulus_bounds_GPa": [171, 171], "shear_modulus_bounds_GPa": [129, 129], "universal_anisotropy_index": 0.01, "bulk_over_shear_modulus": 1.33, "young_moduli_along_x_y_z_GPa": [321, 321, 321], "linear_compressibilities_along_x_y_z_per_TPa": [1.95, 1.95, 1.95], "longitudinal_sound_speed_km_per_s": 5.98, "transverse_sound_speed_km_per_s": 3.67, "mean_sound_speed_km_per_s": 4.05, "debye_temperature_K": 489, "minimum_lattice_thermal_conductivity_W_per_m_K": 1.2}, "measured": ["The measured bulk modulus is 176 ± 7 GPa, by x-ray diffraction under pressure, on a powder (Jakobsen et al., Solid State Communications, 2002).", "A bulk modulus that is fitted to volumes under pressure depends on how fast the fit lets it rise with pressure, and can be off by several per cent. At room temperature it also tends to lie below its value at 0 K.", "Measured: density 9.57 g/cm³ (cubic, theoretical (fully dense) density).", "Measured: density 9.55 g/cm³ (cubic, 298 K).", "Measured: density 9.567 g/cm³ (NaCl type)."], "ground_state": {"method": "r²SCAN", "program": "our DFT code", "energy_above_hull_meV_per_atom": 0, "magnetic_order_without_4f_moments": "none"}, "notes_on_the_results": {"notes": ["The remaining notes are on the crystal's structure and ground state.", "In r²SCAN, a gap as narrow as this crystal's is often half the real one, or less."]}, "run_times": {"this_property": ["Our DFT code, r²SCAN relaxation in a fixed cell for the elastic constants, 2 runs (2 atoms, 23×23×23 k-mesh, 1 step): 9 to 10 s each on 16 vCPUs (AMD EPYC)."]}}